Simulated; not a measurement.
{"formula": "K6PdAs2", "space_group": "R-3m", "property": "relaxed structure and formation energy", "method": {"name": "r²SCAN+rVV10", "program": "dft"}, "notes": ["A learned potential took the relaxation's first steps, and DFT finished it. No distortion of lower symmetry was looked for, except any that an order of spins or orbitals brings, so the crystal may be unstable against one.", "The hull is built from a list of measured and predicted phases of these elements, in the same method. Most of those were relaxed by a learned potential and then loosely by DFT, which in a few left the potential's cell as it was.", "In our tests the cohesive energies of 22 transition metals missed by 0.4 eV per atom on average, and a compound carries its elements' errors in proportion.", "A label such as K1 counts that element's sites, in the structure's order.", "The formation energy is relative to bcc K, fcc Pd (ferromagnetic in r²SCAN+rVV10, unlike the real metal; the moments lower that metal by about 10 meV per Pd atom) and grey As.", "Our list of phases has no other structure of this formula, so none was compared."], "caution": "Some of these results are doubtful; see the notes after them.", "structure": {"cell": {"a": 5.664, "c": 30.508}, "sites": [["K", "6c", 0, 0, 0.1909], ["K", "6c", 0, 0, 0.301], ["K", "6c", 0, 0, 0.4144], ["Pd", "3a", 0, 0, 0], ["As", "6c", 0, 0, 0.0832]], "relaxed_in": "r²SCAN+rVV10", "before_relaxation": {"source": "a calculated one from the Alexandria database", "space_group": "R-3m", "cell": {"a": 5.784, "c": 30.994}, "sites": [["K", "6c", 0, 0, 0.19], ["K", "6c", 0, 0, 0.3017], ["K", "6c", 0, 0, 0.4174], ["Pd", "3a", 0, 0, 0], ["As", "6c", 0, 0, 0.0824]]}}, "values": {"formation_energy_eV_per_atom": -0.415, "energy_above_hull_meV_per_atom": 6, "cohesive_energy_eV_per_atom": 2.2, "band_gap_eV": 0.11, "gap_is_direct": false, "least_direct_gap_eV": 0.17, "density_g_per_cm3": 2.88, "volume_Å3_per_atom": 31.4, "magnetic_order": "none", "dimensions_of_bonding": 3, "is_polar": false, "nearest_neighbours_Å": {"Pd–As": 2.54, "K–As": 3.27, "K–K": 3.36}, "neighbours": {"K1": "4 As (1 at 3.29 and 3 at 3.74 Å) and 4 K (1 at 3.36 and 3 at 3.59 Å) [KAs₄ tetrahedron, uneven bonds, angles 99 to 119°]", "K2": "8 K at 3.36 to 3.82 Å, 3 Pd at 3.42 Å and 3 As at 3.62 Å", "K3": "3 As at 3.27 Å and 4 K (1 at 3.46 and 3 at 3.59 Å)", "Pd": "2 As at 2.54 Å (180° apart) and 6 K at 3.42 Å", "As": "1 Pd at 2.54 Å and 10 K at 3.27 to 3.74 Å"}, "lowest_mixture_of_other_formulas": [{"formula": "K3As", "space_group": "P6_3/mmc", "share_of_atoms": 0.444, "formation_energy_eV_per_atom": -0.468, "structure_is_from": "the Materials Project"}, {"formula": "K2PdAs", "space_group": "P2_1/m", "share_of_atoms": 0.444, "formation_energy_eV_per_atom": -0.479, "structure_is_from": "OQMD"}, {"formula": "K", "share_of_atoms": 0.111}], "energy_above_that_mixture_meV_per_atom": 6}, "notes_on_the_results": {"notes": ["With a gap as narrow as this crystal's, r²SCAN+rVV10 can put the wrong valley lowest, as it does in Ge.", "No moments survive from a start with parallel spins.", "The band gap is indirect, from the zone-boundary point k = (0.5, 0, 0.5) to Γ. The least direct gap lies at Γ. Here k is in the reciprocal axes of the conventional cell.", "In r²SCAN+rVV10, a gap as narrow as this crystal's is often half the real one, or less."], "on_the_method": {"known_error": "On compounds with a large volume per atom in our tests, it missed measured formation enthalpies by 0.06 eV per atom and volumes by 1.7% on average. Its competing phases and elements may have used any of our builds. Put on one zero, their energies agreed within 0.13 meV per atom in nine of ten, but about one magnetic run in fifty ended in another state."}}, "run_times": {"relaxation_and_ground_state": ["The learned potential PET-MAD, first guess at the structure, which DFT may not use (9 atoms): 7 s on 4 vCPUs (AMD EPYC).", "r²SCAN+rVV10 single point, 5 runs (9 atoms): from 6 s (49 k-points, light settings) to 21 s (200 k-points) on 4 vCPUs (Intel Xeon), summing to 70 s.", "r²SCAN+rVV10 relaxation (9 atoms, 196 k-points, 6 steps): 16 s on 16 vCPUs (Intel Xeon).", "r²SCAN+rVV10 single point with band energies (9 atoms, 100 k-points, bands at 51 k-points): 16 s on 16 vCPUs (Intel Xeon).", "r²SCAN+rVV10 single point with band energies (9 atoms, 100 k-points, bands at 8 k-points): 16 s on 4 vCPUs (Intel Xeon).", "Together these used 15 vCPU-minutes."]}}